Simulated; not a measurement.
{"material": "amorphous SiO₂/largely crystalline HfO₂ with an oxide layer of 75% Rb and 25% Ga", "family": "dipole layers between amorphous silica and largely crystalline hafnia", "design": {"dopant": "Ga", "codopant": "Rb", "share": 75}, "added_cations_1e14_per_cm2": {"Ga": 1.81, "Rb": 5.44}, "method": "Learned potentials made this structure. NEP89 quenched the two films, and PET-MAD relaxed them, and then, with every mass set to 25 u, melted the middle of the stack at 5000 K, held it at 3200 K for 4.5 ps, cooled it to 1400 K in 9 ps and then to 100 K, and relaxed it. r²SCAN at 500 eV (PAW, Γ point, dipole correction) then relaxed it for up to 12 steps, towards 0.12 eV/Å. Atoms tagged 0 stayed where the potentials put them, and those tagged 2 moved as one body. The undoped stacks' and crystalline oxides' values were calculated beforehand in the DFT code, with the same PAW files. A threshold shift is the vacuum step of a blank, which is the same stack with a layer of HfO₂, less this stack's.", "check_against_measurements": "This method missed its check: for six elements, differences between mean shifts were 0.32 V off, where 0.25 was allowed and predicting no change gives 0.44. That supports a large change's direction, and not its size. The other quantities are unchecked. No measured shift was compared for Ga. No measured shift was compared for Rb.", "limits": "There is no silicon channel, gate metal or fixed charge, and the layer was put at the interface by hand. The potentials have no explicit long-range electrostatics. PET-MAD's energies favour large dipoles more than r²SCAN's do, so it probably exaggerates differences between layers. The slab's free faces can set its gap. The melt's height is fixed by an assumed volume for each oxide, which the added thickness mostly repeats.", "note": "This is one small glass. Its step scatters from glass to glass by 0.6 to 1.2 V, depending on the layer, so only the mean of many is a prediction. A state's shares are as the DFT code divides it among the atoms, and another division would give other shares.", "zero_of_the_shifts": "The blank only adds HfO₂ to HfO₂, which should shift nothing, yet its vacuum step lies 0.26 ± 0.05 V from that of the stack with no layer, for an unknown cause. So the zero of these shifts is unsure by about that much, and those from the blank were mostly more negative than the measured ones.", "threshold_shift_of_all_cells_V": {"mean": -1.394, "standard_error": 0.114, "cells": 125, "mean_from_the_stack_with_no_layer": -1.127}, "r2SCAN": {"vacuum_step_hafnia_less_silica_eV": -0.639, "slab_gap_eV": 4.077, "highest_filled_state_shares": {"Si": 0.05, "O": 0.94, "Hf": 0.0, "Rb": 0.01, "Ga": 0.0}, "lowest_empty_state_shares": {"Si": 0.04, "O": 0.55, "Hf": 0.23, "Rb": 0.12, "Ga": 0.06}, "threshold_shift_V": -1.383, "largest_force_left_eV_per_angstrom": 0.059, "dopants": {"Ga": {"effective_coordination_number": 4.41, "oxygen_bond_angstrom": 1.889, "share_of_its_oxygens_on_Si": 0.22, "share_of_its_oxygens_on_Hf": 0.78}, "Rb": {"effective_coordination_number": 6.04, "oxygen_bond_angstrom": 2.966, "share_of_its_oxygens_on_Si": 0.57, "share_of_its_oxygens_on_Hf": 0.5}}, "Si_O_Si_bridges": 45, "oxygens_on_one_Si": 6, "O_O_bonds": 0}, "structure_from_the_learned_potentials": {"cell_angstrom": [10.5, 10.5, 29.0], "elements": "Si O O Si O O Si O O O O O O O O O O O Si Si O Si O O O O Si Si O O Si O O Si Si O Si O Si Si O O O O Si Si O O O O O O O Si Si O O O Si Si Si O O Si O O O Si O O O Si O Hf Hf O Hf O O O Hf O O Hf O O O O O O Hf Hf Hf O O O O Hf O Hf Hf O O Hf Hf O O Hf O Hf Hf O Hf O Hf O Hf O O O O O Hf O O Hf O O O Hf O O O O O O O O O O O Hf O Hf Rb O Rb Ga O Rb O Rb Rb O Ga O Rb O", "tags": "11011001011100100110111101100100010001010000011110010010001101101000101011122212211221222112121122221112122112222112111122112212112121122122111211111111111111", "positions_angstrom": [[8.087, 8.769, 14.556], [3.836, 6.656, 9.7], [6.627, 9.704, 5.356], [10.499, 0.615, 10.667], [8.237, 6.302, 12.132], [6.718, 4.893, 7.55], [4.509, 2.993, 8.263], [5.867, 2.953, 9.153], [7.6, 8.615, 7.648], [4.686, 9.142, 18.381], [5.604, 5.794, 11.617], [7.8, 9.239, 13.006], [5.556, 5.339, 5.213], [1.045, 4.351, 5.874], [3.933, 9.85, 9.856], [8.348, 3.036, 8.213], [1.243, 9.675, 5.487], [7.525, 4.718, 10.138], [1.649, 7.355, 11.627], [0.204, 8.68, 6.263], [4.746, 8.248, 11.677], [7.983, 10.284, 11.795], [4.032, 0.292, 12.352], [1.253, 7.297, 10.043], [4.457, 6.346, 7.332], [9.5, 0.442, 11.959], [4.332, 6.75, 11.232], [7.862, 9.688, 6.433], [9.864, 2.401, 6.176], [0.419, 4.013, 10.721], [4.021, 10.445, 8.373], [7.293, 3.114, 5.765], [2.915, 6.08, 5.24], [0.488, 2.794, 9.765], [3.371, 5.82, 8.395], [4.822, 3.277, 6.684], [7.117, 3.914, 8.794], [0.276, 9.616, 10.251], [1.555, 5.878, 6.129], [7.126, 6.059, 10.979], [3.652, 4.265, 8.812], [3.831, 10.454, 5.252], [1.917, 5.953, 7.71], [3.85, 1.557, 8.462], [6.113, 4.17, 6.211], [3.729, 9.518, 11.445], [6.828, 7.248, 9.909], [0.382, 6.995, 12.536], [6.9, 0.948, 11.997], [1.891, 1.73, 6.105], [5.171, 9.845, 7.391], [1.366, 1.529, 10.664], [8.015, 0.734, 6.921], [0.844, 2.901, 6.61], [9.501, 6.404, 13.258], [9.223, 9.119, 5.755], [2.683, 10.059, 7.537], [0.941, 3.118, 8.223], [0.199, 8.306, 9.345], [7.831, 8.349, 9.259], [2.395, 0.167, 6.05], [2.924, 6.348, 12.016], [7.821, 9.631, 10.283], [8.362, 2.306, 6.742], [2.272, 8.866, 11.878], [4.749, 7.971, 5.333], [0.517, 7.113, 5.872], [4.431, 6.442, 5.718], [9.259, 7.593, 9.416], [0.293, 8.938, 7.87], [9.741, 1.658, 9.674], [5.069, 9.499, 5.792], [7.195, 1.603, 16.669], [6.457, 2.225, 19.722], [5.318, 1.842, 15.974], [3.642, 9.126, 21.968], [4.76, 7.377, 22.257], [6.124, 0.374, 23.729], [7.48, 7.462, 19.944], [3.641, 5.631, 21.968], [4.757, 0.376, 22.254], [4.136, 3.488, 16.37], [7.281, 6.058, 17.802], [7.423, 9.12, 23.357], [3.642, 2.128, 21.966], [10.104, 6.049, 17.915], [8.892, 5.623, 21.969], [6.169, 2.12, 21.771], [8.567, 0.37, 23.779], [9.718, 5.053, 14.026], [5.411, 9.057, 16.317], [2.174, 9.124, 23.361], [3.774, 3.827, 18.29], [3.318, 3.878, 23.781], [4.041, 0.352, 16.608], [2.006, 4.705, 18.278], [8.567, 3.869, 23.778], [4.757, 3.879, 22.254], [8.572, 7.372, 23.785], [7.42, 2.12, 23.355], [0.724, 9.049, 19.584], [7.413, 3.877, 19.456], [2.532, 2.185, 18.991], [2.172, 2.126, 23.356], [6.295, 5.638, 19.534], [0.876, 3.877, 23.73], [8.894, 9.12, 21.968], [8.487, 0.258, 17.434], [7.137, 8.986, 17.698], [10.011, 7.372, 22.26], [10.007, 3.872, 22.255], [0.923, 9.115, 21.777], [7.422, 5.621, 23.357], [5.105, 2.091, 18.229], [6.273, 9.139, 19.675], [3.324, 7.379, 23.787], [0.574, 2.05, 19.436], [10.109, 7.357, 20.115], [9.818, 9.117, 18.098], [4.975, 0.366, 20.194], [6.17, 9.118, 21.773], [6.13, 7.372, 23.731], [3.707, 0.51, 18.584], [10.414, 3.848, 20.05], [6.126, 3.875, 23.729], [2.172, 5.627, 23.36], [9.984, 1.602, 17.814], [0.919, 2.12, 21.773], [7.472, 0.469, 19.324], [8.659, 7.383, 18.339], [6.17, 5.622, 21.772], [5.365, 2.48, 14.066], [0.92, 5.62, 21.775], [3.985, 7.693, 16.456], [4.92, 3.859, 20.117], [3.318, 0.378, 23.779], [8.891, 2.119, 21.965], [2.079, 7.401, 19.156], [0.88, 7.371, 23.736], [0.876, 0.376, 23.73], [10.371, 0.34, 20.205], [0.776, 5.676, 19.459], [4.966, 7.397, 20.109], [10.008, 0.371, 22.255], [3.172, 3.252, 11.862], [1.952, 10.138, 18.519], [8.721, 3.204, 12.307], [3.8, 7.364, 18.424], [4.643, 5.667, 18.262], [1.492, 5.793, 15.672], [9.204, 7.589, 14.358], [1.262, 9.964, 15.674], [8.805, 3.97, 16.685], [6.749, 8.067, 15.158], [5.553, 0.858, 13.221], [8.727, 9.895, 15.55], [5.666, 5.55, 15.179], [5.668, 10.471, 14.845]]}, "structure_after_r2SCAN": {"cell_angstrom": [10.5, 10.5, 29.0], "elements": "Si O O Si O O Si O O O O O O O O O O O Si Si O Si O O O O Si Si O O Si O O Si Si O Si O Si Si O O O O Si Si O O O O O O O Si Si O O O Si Si Si O O Si O O O Si O O O Si O Hf Hf O Hf O O O Hf O O Hf O O O O O O Hf Hf Hf O O O O Hf O Hf Hf O O Hf Hf O O Hf O Hf Hf O Hf O Hf O Hf O O O O O Hf O O Hf O O O Hf O O O O O O O O O O O Hf O Hf Rb O Rb Ga O Rb O Rb Rb O Ga O Rb O", "tags": "11011001011100100110111101100100010001010000011110010010001101101000101011122212211221222112121122221112122112222112111122112212112121122122111211111111111111", "positions_angstrom": [[7.774, 8.846, 14.284], [3.791, 6.67, 9.702], [6.627, 9.704, 5.356], [10.464, 0.653, 10.649], [8.173, 6.369, 12.058], [6.718, 4.893, 7.55], [4.509, 2.993, 8.263], [5.872, 2.947, 9.138], [7.6, 8.615, 7.648], [4.262, 9.22, 17.924], [5.546, 5.844, 11.595], [7.584, 9.255, 12.713], [5.556, 5.339, 5.213], [1.045, 4.351, 5.874], [3.899, 9.78, 9.809], [8.348, 3.036, 8.213], [1.243, 9.675, 5.487], [7.48, 4.756, 10.124], [1.59, 7.428, 11.643], [0.204, 8.68, 6.263], [4.678, 8.296, 11.69], [7.897, 10.384, 11.621], [3.95, 0.422, 12.166], [1.222, 7.329, 10.058], [4.457, 6.346, 7.332], [9.429, 0.46, 11.905], [4.27, 6.799, 11.235], [7.862, 9.688, 6.433], [9.864, 2.401, 6.176], [0.341, 4.07, 10.676], [4.021, 10.445, 8.373], [7.293, 3.114, 5.765], [2.915, 6.08, 5.24], [0.446, 2.828, 9.754], [3.371, 5.82, 8.395], [4.822, 3.277, 6.684], [7.117, 3.914, 8.794], [0.284, 9.667, 10.227], [1.555, 5.878, 6.129], [7.055, 6.103, 10.936], [3.652, 4.265, 8.812], [3.831, 10.454, 5.252], [1.917, 5.953, 7.71], [3.85, 1.557, 8.462], [6.113, 4.17, 6.211], [3.67, 9.563, 11.405], [6.775, 7.303, 9.878], [0.305, 7.148, 12.554], [6.87, 1.1, 11.78], [1.891, 1.73, 6.105], [5.171, 9.845, 7.391], [1.306, 1.596, 10.692], [8.015, 0.734, 6.921], [0.844, 2.901, 6.61], [9.39, 6.516, 13.196], [9.223, 9.119, 5.755], [2.683, 10.059, 7.537], [0.941, 3.118, 8.223], [0.175, 8.34, 9.354], [7.805, 8.38, 9.24], [2.395, 0.167, 6.05], [2.86, 6.415, 12.032], [7.781, 9.749, 10.112], [8.362, 2.306, 6.742], [2.221, 8.932, 11.882], [4.749, 7.971, 5.333], [0.517, 7.113, 5.872], [4.431, 6.442, 5.718], [9.232, 7.642, 9.459], [0.293, 8.938, 7.87], [9.718, 1.677, 9.636], [5.069, 9.499, 5.792], [6.803, 1.786, 16.413], [6.004, 2.312, 19.27], [4.958, 1.955, 15.63], [3.171, 9.218, 21.507], [4.289, 7.47, 21.796], [5.654, 0.467, 23.268], [7.015, 7.542, 19.501], [3.17, 5.724, 21.508], [4.286, 0.469, 21.794], [3.652, 3.557, 15.927], [6.825, 6.149, 17.363], [6.952, 9.212, 22.897], [3.171, 2.221, 21.506], [9.674, 6.169, 17.465], [8.422, 5.716, 21.508], [5.698, 2.213, 21.31], [8.096, 0.463, 23.319], [9.648, 5.163, 13.936], [5.023, 9.136, 15.899], [1.704, 9.217, 22.901], [3.308, 3.888, 17.864], [2.847, 3.971, 23.32], [3.647, 0.427, 16.134], [1.531, 4.729, 17.889], [8.096, 3.961, 23.318], [4.286, 3.972, 21.794], [8.101, 7.465, 23.325], [6.949, 2.212, 22.894], [0.277, 9.143, 19.141], [6.948, 3.972, 19.031], [2.092, 2.235, 18.555], [1.701, 2.219, 22.896], [5.834, 5.725, 19.087], [0.405, 3.969, 23.27], [8.423, 9.212, 21.507], [8.088, 0.388, 17.086], [6.705, 9.1, 17.28], [9.54, 7.464, 21.799], [9.536, 3.964, 21.795], [0.452, 9.208, 21.317], [6.951, 5.714, 22.897], [4.638, 2.174, 17.787], [5.83, 9.234, 19.239], [2.853, 7.471, 23.327], [0.147, 2.172, 19.026], [9.645, 7.456, 19.662], [9.371, 9.21, 17.671], [4.5, 0.453, 19.73], [5.7, 9.211, 21.313], [5.659, 7.465, 23.27], [3.252, 0.573, 18.104], [9.931, 3.954, 19.605], [5.655, 3.968, 23.268], [1.701, 5.72, 22.9], [9.579, 1.716, 17.402], [0.448, 2.213, 21.312], [7.034, 0.543, 18.954], [8.214, 7.474, 17.9], [5.699, 5.714, 21.312], [5.232, 2.674, 13.757], [0.449, 5.713, 21.314], [3.584, 7.778, 15.995], [4.456, 3.94, 19.66], [2.847, 0.47, 23.318], [8.42, 2.212, 21.504], [1.627, 7.472, 18.681], [0.41, 7.464, 23.275], [0.405, 0.469, 23.269], [9.936, 0.437, 19.742], [0.315, 5.773, 19.018], [4.49, 7.483, 19.649], [9.537, 0.463, 21.795], [2.961, 3.372, 11.996], [1.53, 10.168, 18.053], [8.686, 3.258, 12.31], [3.363, 7.452, 17.982], [4.17, 5.739, 17.805], [1.447, 5.782, 15.327], [8.964, 7.709, 14.238], [0.828, 9.731, 15.27], [8.46, 4.073, 16.323], [6.413, 8.132, 14.792], [5.485, 1.047, 12.95], [8.333, 10.058, 15.204], [5.349, 5.612, 14.893], [5.478, 10.625, 14.546]]}, "run_times": ["melt and quench of 2 cells with the learned potential PET-MAD, 64 runs (158 atoms): 2,617 to 5,335 s each on 4 vCPUs (AMD EPYC, Intel Xeon).", "r²SCAN relaxation, 125 runs (158 atoms): 124 to 1,173 s each on 16 vCPUs (AMD EPYC, Intel Xeon).", "HSE06 single point, 4 runs (158 atoms): 615 to 832 s each on 16 vCPUs (Intel Xeon)."]}